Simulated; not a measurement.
{"formula": "C12H21ClN2O", "space_group": "P-1", "property": "orbital make-up of the electronic states", "method": {"name": "r²SCAN+rVV10, with Löwdin's projections of the states", "program": "our DFT code", "known_error": "In our tests on 61 crystals, our DFT code and VASP agreed within 0.05 eV on a centre and 1 point on a share nine times in ten, but another choice of orbitals often changes a share by 10 to 60% of itself, and typically moves a centre by 0.1 eV, or by 0.3 for an early metal's d and 0.7 for a metal's p."}, "notes": ["Our DFT code projects the states on free atoms' orbitals, made orthogonal by Löwdin's method, and our own script averages over energy, so counts and shares are approximate.", "A shell's centre is the mean energy of the middle 80% of its filled states, over all its element's atoms, and its marks are the means around their 10% and 90% points. Its count includes its share of the bonds, so a formally empty shell has one too.", "Energies are from the valence-band top, and states are counted down to −12 eV. A shell may have gaps between its marks, so its centre is a mean and needn't be a level. Weight in a distant band can pull a mark far out, and the centre too.", "The shares of the highest filled and the lowest empty state are means over any states that are degenerate with them. Those within 0.3 eV can differ, since a flatter band nearby can outweigh that state.", "The rest of the states lies in shells that aren't named, such as most elements' outer s, or in no orbital, as between the atoms.", "The remaining notes are on the crystal's structure and ground state.", "In a crystal of molecules, the gap in r²SCAN+rVV10 was typically 35 to 45% narrower than by G₀W₀ in our tests."], "caution": "Some of these results are doubtful; see the notes after them.", "values": {"filled_shells": {"C 2p": {"electrons_per_atom": 2.9, "centre_eV": -4.99, "lower_mark_eV": -8.6, "upper_mark_eV": -1.7}, "H 1s": {"electrons_per_atom": 0.6, "centre_eV": -5.65, "lower_mark_eV": -9.7, "upper_mark_eV": -3.1}, "O 2p": {"electrons_per_atom": 5.0, "centre_eV": -4.61, "lower_mark_eV": -8.1, "upper_mark_eV": -2.1}, "N 2p": {"electrons_per_atom": 3.5, "centre_eV": -6.13, "lower_mark_eV": -10.6, "upper_mark_eV": -0.5}, "Cl 3p": {"electrons_per_atom": 5.7, "centre_eV": -1.62, "lower_mark_eV": -2.5, "upper_mark_eV": -1.4}}, "shares_within_0.3_eV_of_the_valence_band_top_percent": {"N 2p": 44, "C 2p": 38, "H 1s": 10, "Cl 3p": 2, "the rest": 5}, "shares_within_0.3_eV_of_the_conduction_band_bottom_percent": {"C 2p": 85, "H 1s": 6, "N 2p": 1, "the rest": 8}, "shares_of_the_highest_filled_state_percent": {"N 2p": 44, "C 2p": 37, "H 1s": 10, "Cl 3p": 3, "the rest": 5}, "shares_of_the_lowest_empty_state_percent": {"C 2p": 85, "H 1s": 6, "the rest": 9}}, "structure": {"cell": {"a": 7.447, "b": 9.267, "c": 10.192, "alpha": 73.95, "beta": 75.15, "gamma": 69.58}, "sites": [["C", "2i", 0.0443, 0.4298, 0.3352], ["C", "2i", 0.0766, 0.8205, 0.3255], ["C", "2i", 0.0942, 0.7377, 0.4622], ["C", "2i", 0.1157, 0.1177, 0.7225], ["C", "2i", 0.191, 0.1498, 0.3818], ["C", "2i", 0.2281, 0.9319, 0.0856], ["C", "2i", 0.238, 0.455, 0.26], ["C", "2i", 0.2436, 0.8442, 0.2317], ["C", "2i", 0.2753, 0.681, 0.504], ["C", "2i", 0.388, 0.1669, 0.306], ["C", "2i", 0.4238, 0.7848, 0.2745], ["C", "2i", 0.4395, 0.704, 0.4098], ["H", "2i", 0.0334, 0.576, 0.7408], ["H", "2i", 0.043, 0.4696, 0.6172], ["H", "2i", 0.1049, 0.1553, 0.8178], ["H", "2i", 0.0707, 0.3194, 0.0165], ["H", "2i", 0.1132, 0.1358, 0.3096], ["H", "2i", 0.1638, -0.0113, 0.7471], ["H", "2i", 0.1159, 0.0459, 0.0825], ["H", "2i", 0.1884, 0.8664, 0.0287], ["H", "2i", 0.2115, 0.0429, 0.4628], ["H", "2i", 0.2271, 0.1587, 0.6438], ["H", "2i", 0.2137, 0.4153, 0.9339], ["H", "2i", 0.2191, 0.5571, 0.1744], ["H", "2i", 0.2876, 0.6207, 0.6102], ["H", "2i", 0.3169, 0.4696, 0.3298], ["H", "2i", 0.3012, 0.3082, 0.1201], ["H", "2i", 0.3661, 0.952, 0.0298], ["H", "2i", 0.4197, 0.3418, 0.5578], ["H", "2i", 0.4725, 0.1725, 0.3767], ["H", "2i", 0.4704, 0.0696, 0.2535], ["H", "2i", 0.4475, 0.1997, 0.7999], ["H", "2i", 0.4992, 0.3306, 0.155], ["O", "2i", 0.2093, 0.3093, 0.9833], ["N", "2i", 0.0764, 0.2868, 0.4436], ["N", "2i", 0.3625, 0.3156, 0.1994], ["Cl", "2i", 0.2256, 0.6522, 0.8863]], "relaxed_in": "r²SCAN+rVV10", "starting_structure": "a measured one from the Crystallography Open Database"}, "ground_state": {"method": "r²SCAN+rVV10", "program": "our DFT code", "energy_above_hull_meV_per_atom": 113, "magnetic_order": "none"}, "notes_on_the_results": {"notes": ["What a shell has below the lowest energy that is counted, as in the 2s bands of N, O and F, is left out, so its count can be short. That limit may run through a band here, so the marks and centres of N 2p may depend on it."]}, "run_times": {"this_property": ["Our DFT code, r²SCAN+rVV10 single point with density of states (74 atoms, 36 k-points, 336-point k-mesh for the density of states): 2.0 min on 16 vCPUs (AMD EPYC)."]}}